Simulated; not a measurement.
{"formula": "NaScVCl6", "space_group": "P-31c", "property": "magnetocrystalline anisotropy and orbital moments", "method": {"name": "r²SCAN with spin–orbit coupling, in the projected form, by second variation", "program": "dft", "known_error": "On insulators with first-row d³ or high-spin d⁵ ions in our tests, it missed the measured anisotropy by up to 0.35 meV per magnetic atom. On eight of those in the DFT code, second variation missed by up to 0.13 meV, which was half of that crystal's measured value, and gave the wrong sign for one with a tiny anisotropy. r²SCAN has no unique form for spins that can tilt. On 60 random magnets with small cells, in the DFT code but with older PAW data and coarser k-meshes, the spin–orbit part in its multicollinear form, which we trust less, differed from the projected form's by a median of 21%, and had the other sign for 6. In the projected form, second variation came within 10% of self-consistent runs for 56 of the 58 of those that had both."}, "notes": ["These values belong to the calculated collinear order, which may well not be the real one, and another order would have others.", "The anisotropy is for 0 K, and includes the dipolar energy. We haven't tested the orbital moments against measurements.", "The remaining notes are on the crystal's structure and ground state.", "In our tests on five chlorides and bromides, the gap in r²SCAN with a U was up to 1.5 eV too narrow.", "r²SCAN+U can choose the wrong magnetic order, or give one to a crystal that really has none."], "caution": "Some of these results are doubtful; see the notes after them.", "values": {"anisotropy_constant_MJ_per_m3": 0.0077, "anisotropy_energy_meV_per_magnetic_atom": 0.011, "easy_axis": "c", "direction_is_clear_of_the_known_error": false, "spin_magnetisation_T": 0.16, "orbital_moments_μB": {"spins along c": {"V": -0.024}, "spins along [1 −1 0]": {"V": -0.023}}}, "structure": {"cell": {"a": 6.389, "c": 12.326}, "sites": [["Na", "2b", 0, 0, 0], ["Sc", "2c", "1/3", "2/3", 0.25], ["V", "2d", "2/3", "1/3", 0.25], ["Cl", "12i", -0.0006, 0.3564, 0.6352]], "relaxed_in": "r²SCAN+U (U = 1 eV on V)", "starting_structure": "a calculated one from the Alexandria database"}, "ground_state": {"method": "r²SCAN+U", "program": "dft", "energy_above_hull_meV_per_atom": 0, "magnetic_order": "ferromagnetic", "kind_of_order_is_decided_in_this_method": false}, "notes_on_the_results": {"notes": ["Spin–orbit coupling is added to the collinear state by second variation. In r²SCAN the spin moments within atomic spheres are V 2.47 μB. This calculation leaves out the U, so its moments and gap differ from the ground state's. Without spin–orbit coupling, and on a rough k-mesh, the gap is about 1.8 eV.", "The easy axis comes out as c. Spins at right angles to it, along [1 −1 0], cost 0.0105 meV per magnetic atom more, so K = 0.0077 MJ/m³. K is less than semilocal functionals usually miss by in an insulator, so which direction is easier isn't settled.", "In meV per magnetic atom, the energy along [1 −1 0] less that along c is made of +0.0124 from spin–orbit coupling in second variation and −0.0019 from the dipolar fields between the atoms (without a sample's shape). Half the change in each element's spin–orbit energy is Na +0.0000, Sc −0.0015, V +0.0110, Cl +0.0030. That splits what two elements cause together equally between them, and would add up to the first part if second order were exact.", "Orbital moments are means over a site's atoms, projected on orthogonalised (Löwdin) atomic orbitals, in second variation, and positive where parallel to the atom's spin.", "The anisotropy field 2|K|/M would be 0.121 T and the hardness 0.61, but no field, magnetic hardness or energy product is given as a value, since K's sign isn't settled.", "The dipolar part is summed over the spin density of the run without spin–orbit coupling. It leaves out each atom's field on itself, taking an atom to be all the points that lie nearest to it. With touching spheres as the atoms, it would be −0.0013 meV per magnetic atom, in place of −0.0019.", "In its projected form, r²SCAN sees the spin density only along the direction that is being tested, so a tilt of the spins away from that direction has no exchange field.", "The finest k-mesh has 256 points, with a smearing of 0.05 eV. The directions are compared by their free energies at that smearing. The PAW data and the cutoff, of 429 eV, are the defaults of the DFT code.", "The remaining notes are on the crystal's structure and ground state.", "The magnetic order is undecided, since the lowest states are too close to rank with confidence."]}, "run_times": {"this_property": ["r²SCAN single point (18 atoms, 32 k-points, spin-polarised): 8 s on 4 vCPUs (Intel Xeon).", "NumPy and SciPy, dipolar sum over the spin density: 13 s on 4 vCPUs (Intel Xeon).", "r²SCAN single point with force-theorem magnetic anisotropy, continued from the converged state, 2 runs (18 atoms, 32 k-points, spin-polarised): 38 s and 62 s (256-point k-mesh for the non-self-consistent bands) on 4 vCPUs (Intel Xeon).", "Together these used 8.1 vCPU-minutes."]}}